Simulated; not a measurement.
{"formula": "InGaO3", "space_group": "P6_3/mmc", "property": "relaxed structure and ground state", "method": {"name": "r²SCANh", "program": "dft", "in_general": "The crystal is relaxed with density functional theory in a plane-wave PAW code, using r²SCANh, a hybrid of r²SCAN with a tenth of exact exchange, with spin. DFT starts from a learned potential's guess (PET-MAD or PET-OMat) where that lies near the starting structure, and from the starting structure too where the guess goes far. A few collinear magnetic orders are tried wherever a moment survives, and the relaxation keeps the starting symmetry unless such an order lowers it. All this is at 0 K, for perfectly ordered crystals, without zero-point energy, spin–orbit coupling, a Hubbard U or long-range dispersion forces. Here r²SCAN relaxes each crystal first and searches its magnetic orders. r²SCANh then relaxes it again on a coarser k-mesh, and its energy is corrected to the usual mesh by the change that r²SCAN shows between the two. That leaves an error of about 2 meV per atom in an insulator, and up to 20 in a metal. Where both functionals give a crystal no moments and a gap of over 0.15 eV, and r²SCAN shows that the coarser mesh displaces its structure, that is corrected in the same way."}, "values": {"volume_Å3_per_atom": 11.39, "density_g_per_cm3": 6.78, "formation_energy_eV_per_atom": -1.985, "band_gap_eV": 3.16, "least_direct_gap_eV": 3.39, "magnetic_order": "none"}, "structure": {"cell": {"a": 3.31, "c": 12.007}, "sites": [["In", "2a", 0, 0, 0], ["Ga", "2c", "1/3", "2/3", 0.25], ["O", "2b", 0, 0, 0.25], ["O", "4f", "1/3", "2/3", 0.0874]], "relaxed_in": "r²SCANh", "starting_structure": "a measured one from the Crystallography Open Database", "before_relaxation": {"space_group": "P6_3/mmc", "cell": {"a": 3.31, "c": 12.039}, "sites": [["In", "2a", 0, 0, 0], ["Ga", "2c", "1/3", "2/3", 0.25], ["O", "2b", 0, 0, 0.25], ["O", "4f", "1/3", "2/3", 0.0861]]}}, "measured": ["Measured at an unlisted temperature: a = 3.310 Å and c = 12.039 Å (Shannon and Prewitt, Journal of Inorganic and Nuclear Chemistry 30, 1389, 1968; COD 4031807). The relaxed volume is 0.3% smaller. In the measured cell, the relaxed fractional coordinates put every atom within 0.02 Å of its measured place."], "notes_on_the_results": {"notes": ["Relaxed InGaO₃: space group P6_3/mmc, 10 atoms in the primitive cell, 11.39 Å³ per atom, 6.78 g/cm³", "Neighbours: In has 6 O at 2.18 Å [InO₆ octahedron, angles 81 to 99°]. Ga has 5 O (3 at 1.91 and 2 at 1.95 Å) [GaO₅ trigonal bipyramid]. O1 has 3 Ga at 1.91 Å. O2 has 1 Ga at 1.95 Å and 3 In at 2.18 Å. The shortest In–In distance is 3.31 Å, Ga–Ga 3.31 Å and In–Ga 3.56 Å.", "Formation energy: −1.985 eV per atom, from tetragonal In (space group I4/mmm), α-Ga (space group Cmce) and O₂ molecules.", "Magnetism: no moments.", "r²SCAN had relaxed the crystal to 11.50 Å³ per atom.", "Band gap (r²SCANh): 3.16 eV, indirect, from a point near k = (0.25, 0, 0) to Γ. The least direct gap is 3.39 eV, at Γ. On this structure r²SCAN's gap is 2.30 eV, and its least direct gap is 2.55 eV. Here k is in the reciprocal axes of the conventional cell."]}, "run_times": {"this_calculation": ["r²SCAN single point, 4 runs (10 atoms): from 3 s to 6 s (both of those: 363 k-points) on 4 vCPUs, summing to 19 s.", "r²SCAN relaxation (10 atoms, 98 k-points, 5 steps): 6 s on 4 vCPUs (AMD EPYC 9R45).", "r²SCANh relaxation (10 atoms, 72 k-points, 5 steps): 26 s on 16 vCPUs (Intel Xeon).", "r²SCAN single point with band energies, 3 runs (10 atoms, 98 k-points): from 4 s (bands at 11 k-points) to 7 s (bands at 8 k-points) on 4 vCPUs, summing to 18 s.", "r²SCANh single point with band energies (10 atoms, 98 k-points, bands at 2 k-points): 10 s on 16 vCPUs (Intel Xeon).", "Together these used 12 vCPU-minutes."]}}